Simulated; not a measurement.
{"series": "insertion in a surface bond, as the face changes (reaction: SiHSiH₃(g) + H* → SiH₂(SiH₃)*; crystal: Ge; cover of the other sites: H; at a surface Ge atom)", "what_changes": "the face", "about": "These values are gathered from the members' own records, and the series may have further members that aren't given here. A pair of members is compared in the methods that have both. The methods disagree on it if two put it in opposite orders, each by more than any stated margin, and it's otherwise too close to tell if one is within that margin. Signs are counted likewise. A percentage is null where the mean size is within the margin. Agreement between methods doesn't show that they're right.", "quantities": [{"quantity": "the largest rise on the whole way from the reactants to the products, any desorption included, in eV", "methods_and_checks": ["Plane-wave PAW DFT on slabs in the DFT code, with no zero-point terms. A learned potential proposed the structures, r²SCAN+rVV10 converged them, and any other method is a single point on those. This sort of step hasn't been checked against measurements. Where 17 of our saddles' energies from the gas were set against experiments, mostly for small molecules on silicon and metals, r²SCAN+rVV10 was off by 0.38 eV on average (70% of their mean size), and too low in 16. On the same structures the error was 0.30 eV (55%) in rev-vdW-DF2, 0.28 eV (51%) in RPBE. RPBE has no dispersion term, so can put a state that dispersion binds, as it does a large adsorbed molecule, far too high. The methods' agreement is therefore also counted without it. A value “on a cluster” is a hybrid's on the slab, corrected to the named method on a cluster that is cut from it, and so isn't independent of that hybrid's."], "members": [{"member": "(001)-2×1", "note": "No saddle was found. Its own record lists a doubt.", "r²SCAN+rVV10": 0.0}, {"member": "(110)", "note": "No saddle was found. Its own record lists a doubt.", "r²SCAN+rVV10": 0.0}, {"member": "(111)", "note": "No saddle was found. Its own record lists a doubt.", "r²SCAN+rVV10": 0.0}]}, {"quantity": "the reaction energy, in eV", "methods_and_checks": ["Plane-wave PAW DFT on slabs in the DFT code, with no zero-point terms. A learned potential proposed the structures, r²SCAN+rVV10 converged them, and any other method is a single point on those. This sort of step hasn't been checked against measurements. Where 17 of our saddles' energies from the gas were set against experiments, mostly for small molecules on silicon and metals, r²SCAN+rVV10 was off by 0.38 eV on average (70% of their mean size), and too low in 16. On the same structures the error was 0.30 eV (55%) in rev-vdW-DF2, 0.28 eV (51%) in RPBE. RPBE has no dispersion term, so can put a state that dispersion binds, as it does a large adsorbed molecule, far too high. The methods' agreement is therefore also counted without it. A value “on a cluster” is a hybrid's on the slab, corrected to the named method on a cluster that is cut from it, and so isn't independent of that hybrid's."], "members": [{"member": "(001)-2×1", "note": "Its own record lists a doubt.", "r²SCAN+rVV10": -3.14, "CCSD(T) on a cluster": -3.01, "HSE06-D3(BJ)": -3.27, "rev-vdW-DF2": -2.91, "RPBE": -2.45, "ωB97M-V": -2.93}, {"member": "(110)", "note": "Its own record lists a doubt.", "r²SCAN+rVV10": -3.1, "CCSD(T) on a cluster": -2.97, "HSE06-D3(BJ)": -3.23, "rev-vdW-DF2": -2.86, "RPBE": -2.33, "ωB97M-V": -2.89}, {"member": "(111)", "note": "Its own record lists a doubt.", "r²SCAN+rVV10": -3.14, "CCSD(T) on a cluster": -3.02, "HSE06-D3(BJ)": -3.29, "rev-vdW-DF2": -2.92, "RPBE": -2.43, "ωB97M-V": -2.94}], "agreement": {"margin": 0.03, "all methods but CCSD(T) on a cluster and RPBE": {"on_each_member's_sign": {"agree": 3, "disagree": 0}, "on_each_pair's_order": {"agree": 2, "disagree": 0, "too_close_to_tell": 1}}, "all methods": {"on_each_member's_sign": {"agree": 3, "disagree": 0}, "on_each_pair's_order": {"agree": 2, "disagree": 0, "too_close_to_tell": 1}}, "HSE06-D3(BJ) against r²SCAN+rVV10": {"on_each_member's_sign": {"agree": 3, "disagree": 0}, "on_each_pair's_order": {"agree": 2, "disagree": 0, "too_close_to_tell": 1}, "mean_difference": -0.137, "mean_absolute_difference_as_percent_of_the_mean_size": 4.4, "mean_absolute_difference_in_changes_between_members_as_percent_of_their_mean_size": null}, "rev-vdW-DF2 against r²SCAN+rVV10": {"on_each_member's_sign": {"agree": 3, "disagree": 0}, "on_each_pair's_order": {"agree": 2, "disagree": 0, "too_close_to_tell": 1}, "mean_difference": 0.23, "mean_absolute_difference_as_percent_of_the_mean_size": 7.4, "mean_absolute_difference_in_changes_between_members_as_percent_of_their_mean_size": null}, "ωB97M-V against r²SCAN+rVV10": {"on_each_member's_sign": {"agree": 3, "disagree": 0}, "on_each_pair's_order": {"agree": 2, "disagree": 0, "too_close_to_tell": 1}, "mean_difference": 0.207, "mean_absolute_difference_as_percent_of_the_mean_size": 6.6, "mean_absolute_difference_in_changes_between_members_as_percent_of_their_mean_size": null}, "CCSD(T) on a cluster against r²SCAN+rVV10": {"on_each_member's_sign": {"agree": 3, "disagree": 0}, "on_each_pair's_order": {"agree": 2, "disagree": 0, "too_close_to_tell": 1}, "mean_difference": 0.127, "mean_absolute_difference_as_percent_of_the_mean_size": 4.1, "mean_absolute_difference_in_changes_between_members_as_percent_of_their_mean_size": null}, "RPBE against r²SCAN+rVV10": {"on_each_member's_sign": {"agree": 3, "disagree": 0}, "on_each_pair's_order": {"agree": 2, "disagree": 0, "too_close_to_tell": 1}, "mean_difference": 0.723, "mean_absolute_difference_as_percent_of_the_mean_size": 23.1, "mean_absolute_difference_in_changes_between_members_as_percent_of_their_mean_size": null}}}]}